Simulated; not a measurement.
{"formula": "CaCu2Ga2", "space_group": "P4/nmm", "property": "Bader charges", "method": {"name": "r²SCAN, with Bader's analysis of the density", "program": "our DFT code", "known_error": "In our tests on over 100 crystals, our DFT code's and VASP's mean charges of an element differed by 0.01 e in the median, and by about 0.3 e at most, in perchlorates, where our DFT code's match a calculation with all the electrons."}, "notes": ["Sites are numbered by element in the order of the structure's list, and are given only where an element's atoms differ by 0.05 e or more.", "A Bader charge is not an oxidation state: in a salt it's usually smaller, and in an alloy it also counts how the atoms share the space.", "Our own script averages the atoms' charges, and gives any maximum of the density on a bond between two like atoms of a non-metal or metalloid to those atoms.", "Electrons between the atoms, as in an electride, count as an atom's unless the density has a maximum there."], "values": {"mean_charges_e": {"Ca": 1.41, "Cu": -0.52, "Ga": -0.18}, "charges_of_unlike_sites_e": {"Cu1": -0.41, "Cu2": -0.63, "Ga1": -0.11, "Ga2": -0.25}, "mean_basin_volumes_Å3": {"Ca": 13.8, "Cu": 17.7, "Ga": 19.0}}, "structure": {"origin_choice": 2, "cell": {"a": 4.145, "c": 10.137}, "sites": [["Ca", "2c", 0.25, 0.25, 0.2482], ["Cu", "2a", 0.75, 0.25, 0], ["Cu", "2c", 0.25, 0.25, 0.6343], ["Ga", "2b", 0.75, 0.25, 0.5], ["Ga", "2c", 0.25, 0.25, 0.8751]], "relaxed_in": "r²SCAN", "starting_structure": "a calculated one from the Alexandria database"}, "ground_state": {"method": "r²SCAN", "program": "our DFT code", "energy_above_hull_meV_per_atom": 22, "magnetic_order": "none"}, "run_times": {"this_property": ["Our DFT code, r²SCAN single point with Bader charges (10 atoms, 486 k-points): 37 s on 4 vCPUs (AMD EPYC)."]}}